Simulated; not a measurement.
{"formula": "CsAg(NO3)2", "space_group": "C2/m", "property": "effective masses", "method": {"name": "r²SCAN without spin–orbit coupling or phonons, as the bare bands' conductivity masses, averaged over each edge's carriers at 300 K", "program": "The DFT code and BoltzTraP2 26.3.1"}, "notes": ["A carrier's mass is the harmonic mean over directions.", "The distance to the next band is the least at one k-point, among the states within 0.1 eV of the edge.", "Values are capped at 50 mₑ. A heavier mass is only rough, and the interpolation's noise can make it far too light.", "Coordinates of k are in the reciprocal axes of the conventional cell.", "The remaining notes are on the crystal's structure and ground state.", "r²SCAN puts Cu's and Ag's filled d levels too high, so such a compound's gap is typically 0.8 to 1.5 eV too narrow, and can close."], "caution": "Some of these results are doubtful; see the notes after them.", "values": {"electron_mass_mₑ": 4.0, "electron_masses_by_direction_mₑ": {"along c": 2.1, "along b": 3.6, "normal to the bc plane": "over 50"}, "electron_density_of_states_mass_mₑ": 7.2, "effective_density_of_conduction_states_at_300_K_per_cm3": 4.9e+20, "conduction_bottom_at": "near k = (0.01, 0.4, 0)", "distance_to_the_next_conduction_band_eV": 0.0, "hole_mass_mₑ": 7.0, "hole_masses_by_direction_mₑ": {"along c": 2.6, "along b": 22, "normal to the bc plane": "over 50"}, "hole_density_of_states_mass_mₑ": 14, "effective_density_of_valence_states_at_300_K_per_cm3": 1.3e+21, "valence_top_at": "near k = (0.52, 0.43, 0)", "distance_to_the_next_valence_band_eV": 0.0}, "structure": {"cell": {"a": 20.633, "b": 5.572, "c": 5.496, "beta": 96.13}, "sites": [["Cs", "4i", 0.0905, 0, 0.286], ["Ag", "4i", 0.3213, 0, 0.1796], ["N", "4i", 0.2597, 0, 0.6617], ["N", "4i", 0.4611, 0, 0.2344], ["O", "4i", 0.2186, 0, 0.8127], ["O", "4i", 0.2408, 0, 0.436], ["O", "4i", 0.3196, 0, 0.7322], ["O", "4i", 0.4786, 0, 0.7414], ["O", "8j", 0.0702, 0.3051, 0.7781]], "relaxed_in": "r²SCAN", "starting_structure": "a calculated one from the Materials Project"}, "ground_state": {"method": "r²SCAN", "program": "dft", "energy_above_hull_meV_per_atom": 0, "magnetic_order": "none"}, "notes_on_the_results": {"notes": ["The conduction band comes within 0.02 eV of its bottom at a point near k = (0.52, 0.43, 0) too.", "Electrons, whose edge lies at a point near k = (0.01, 0.4, 0): 2.13 mₑ along c, 3.59 along b and 96 normal to the bc plane, with a harmonic mean of 3.96. Their band comes within 0.02 eV of that edge at a point near k = (0.52, 0.43, 0), where the gap counts as direct. Their density-of-states mass, with all bands and valleys, is 7.23 mₑ. At the edge's own wavevector, the next band lies 0.04 eV higher. Among the states within 0.1 eV of the edge, that vertical distance falls to zero.", "Holes, whose edge lies at a point near k = (0.52, 0.43, 0): 2.65 mₑ along c, 22.3 along b and 220 normal to the bc plane, with a harmonic mean of 7.04. Their density-of-states mass, with all bands and valleys, is 14.0 mₑ. At the edge's own wavevector, the next band lies 0.01 eV lower. Among the states within 0.1 eV of the edge, that vertical distance falls to zero."], "on_the_method": {"known_error": "We have no test on bands as narrow as its electrons' and holes', whose masses depend strongly on the functional, and whose real carriers often hop as small polarons."}}, "run_times": {"this_property": ["r²SCAN single point with band energies, 5 runs (20 atoms, 36 k-points): from 9 s (bands at 57 k-points) to 31 s (bands at 320 k-points) on 16 vCPUs (AMD EPYC), summing to 87 s.", "r²SCAN single point with band energies (20 atoms, 36 k-points, bands at 2 k-points): 13 s on 4 vCPUs (AMD EPYC).", "BoltzTraP2, band interpolation and Boltzmann transport (20 atoms, 7 bands, 472 irreducible k-points): 6 s on 4 vCPUs (AMD EPYC).", "Together these used 24 vCPU-minutes."]}}